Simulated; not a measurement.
{"formula": "Hf5Al3C", "space_group": "P6_3/mcm", "property": "plasma frequency and Fermi velocity", "method": {"name": "r²SCAN", "program": "The DFT code and BoltzTraP2 26.3.1", "known_error": "In our tests on 28 metals, its plasma frequencies missed the measured ones by 13% in the median and were mostly too high, most of all in the magnets Fe and FeSn, at 1.7 and 2.6 times the measured."}, "notes": ["BoltzTraP2 interpolated the bands from 2448 irreducible k-points. The sums over the Fermi surface are at 300 K, without spin–orbit coupling. The plasma frequency is Drude's, unscreened. All electrons are taken to have one mean free path λ, which isn't calculated. Correlations that make electrons heavier are left out."], "structure": {"cell": {"a": 8.124, "c": 5.673}, "sites": [["Hf", "4d", "1/3", "2/3", 0], ["Hf", "6g", 0.2239, 0, 0.25], ["Al", "6g", 0.5964, 0, 0.25], ["C", "2b", 0, 0, 0]], "relaxed_in": "r²SCAN", "starting_structure": "a calculated one from the Materials Project"}, "values": {"plasma_frequency_eV": 3.22, "rms_fermi_velocity_1e5_m_per_s": 3.33, "resistivity_times_mean_free_path_1e-16_ohm_m2": 16.9, "lowest_plasma_frequency_eV": 2.29, "highest_plasma_frequency_eV": 4.55, "resistivity_times_mean_free_path_along_best_axis_1e-16_ohm_m2": 8.93, "resistivity_times_mean_free_path_along_worst_axis_1e-16_ohm_m2": 30.5}, "ground_state": {"method": "r²SCAN", "program": "dft", "energy_above_hull_meV_per_atom": 71, "magnetic_order": "none"}, "notes_on_the_results": {"notes": ["The plasma frequency is 2.29 eV in the ab plane and 4.55 along c, with a root mean square of 3.22. On their own k-mesh, these sums have 0.65 states per eV and atom at the Fermi level.", "The resistivity times λ is 30.5 × 10⁻¹⁶ Ω m² in the ab plane and 8.93 along c, with a harmonic mean of 16.9."]}, "run_times": {"this_property": ["r²SCAN single point with band energies, 12 runs (18 atoms, 175 k-points): from 12 s (bands at 35 k-points) to 1.9 min (bands at 1,224 k-points) on 16 vCPUs (AMD EPYC), summing to 11 min.", "BoltzTraP2, band interpolation and Boltzmann transport, 6 runs (18 atoms, 12 bands): from 3 s (35 irreducible k-points) to 56 s (2,448 irreducible k-points) on 4 vCPUs (AMD EPYC), summing to 80 s.", "Together these used 2.9 vCPU-hours."]}}